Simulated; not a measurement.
{"material": "amorphous SiO₂/largely crystalline HfO₂ with an oxide layer of 75% Al and 25% Nb", "family": "dipole layers between amorphous silica and largely crystalline hafnia", "design": {"dopant": "Nb", "codopant": "Al", "share": 75}, "added_cations_1e14_per_cm2": {"Al": 5.44, "Nb": 1.81}, "method": "Learned potentials made this structure. NEP89 quenched the two films, and PET-MAD relaxed them, and then, with every mass set to 25 u, melted the middle of the stack at 5000 K, held it at 3200 K for 4.5 ps, cooled it to 1400 K in 9 ps and then to 100 K, and relaxed it. r²SCAN at 500 eV (PAW, Γ point, dipole correction) then relaxed it for up to 12 steps, towards 0.12 eV/Å. Atoms tagged 0 stayed where the potentials put them, and those tagged 2 moved as one body. The undoped stacks' and crystalline oxides' values were calculated beforehand in the DFT code, with the same PAW files. A threshold shift is the vacuum step of a blank, which is the same stack with a layer of HfO₂, less this stack's.", "check_against_measurements": "This method missed its check: for six elements, differences between mean shifts were 0.32 V off, where 0.25 was allowed and predicting no change gives 0.44. That supports a large change's direction, and not its size. The other quantities are unchecked. Measured with Al alone, in other stacks: +40 mV for each 10¹⁴/cm² (Suarez-Segovia et al., IEEE Electron Device Letters), and +0.12 V for 0.56 nm of its oxide (Zheng et al., IEEE Transactions on Electron Devices, 2022). No measured shift was compared for Nb.", "limits": "There is no silicon channel, gate metal or fixed charge, and the layer was put at the interface by hand. The potentials have no explicit long-range electrostatics. PET-MAD's energies favour large dipoles more than r²SCAN's do, so it probably exaggerates differences between layers. The slab's free faces can set its gap. The melt's height is fixed by an assumed volume for each oxide, which the added thickness mostly repeats.", "note": "This is one small glass. Its step scatters from glass to glass by 0.6 to 1.2 V, depending on the layer, so only the mean of many is a prediction. A state's shares are as the DFT code divides it among the atoms, and another division would give other shares.", "zero_of_the_shifts": "The blank only adds HfO₂ to HfO₂, which should shift nothing, yet its vacuum step lies 0.26 ± 0.05 V from that of the stack with no layer, for an unknown cause. So the zero of these shifts is unsure by about that much, and those from the blank were mostly more negative than the measured ones.", "threshold_shift_of_all_cells_V": {"mean": 0.291, "standard_error": 0.074, "cells": 128, "mean_from_the_stack_with_no_layer": 0.556}, "r2SCAN": {"vacuum_step_hafnia_less_silica_eV": -1.387, "slab_gap_eV": 3.602, "highest_filled_state_shares": {"O": 0.96, "Si": 0.0, "Hf": 0.04, "Nb": 0.0, "Al": 0.0}, "lowest_empty_state_shares": {"O": 0.33, "Si": 0.0, "Hf": 0.07, "Nb": 0.59, "Al": 0.01}, "threshold_shift_V": 0.389, "largest_force_left_eV_per_angstrom": 0.094, "dopants": {"Al": {"effective_coordination_number": 4.31, "oxygen_bond_angstrom": 1.807, "share_of_its_oxygens_on_Si": 0.48, "share_of_its_oxygens_on_Hf": 0.57}, "Nb": {"effective_coordination_number": 4.34, "oxygen_bond_angstrom": 1.892, "share_of_its_oxygens_on_Si": 0.0, "share_of_its_oxygens_on_Hf": 0.88}}, "Si_O_Si_bridges": 42, "oxygens_on_one_Si": 12, "O_O_bonds": 0}, "structure_from_the_learned_potentials": {"cell_angstrom": [10.5, 10.5, 29.0], "elements": "O O Si Si Si Si O Si O O O Si O O O O O O O O Si Si Si Si O O O O O O O Si O O O O O O Si O Si O O O Si Si Si Si O O Si Si Si O O O Si O O O O O O Si Si Si O O O O O O Hf O O O Hf O Hf O O Hf Hf O Hf O O O O Hf O Hf Hf O O O O O O O O O O O O O O O O Hf O O Hf Hf O Hf O O O O Hf Hf Hf O Hf Hf Hf Hf O O O O O O Hf O O O O Hf Hf O O Hf O O O O Nb O Nb O Al Al Al O O Al O O O Al O O O Al", "tags": "0100001111100111010100100100001000100110110110111110111110110001001100001121112222212221222111221122212121111112122221121212122112112221121121211111111111111111111111", "positions_angstrom": [[1.488, 1.186, 7.058], [3.598, 1.467, 9.873], [5.208, 3.607, 6.402], [2.001, 6.512, 8.623], [0.108, 1.765, 7.753], [2.524, 10.424, 6.832], [10.381, 3.95, 11.404], [6.488, 2.405, 10.993], [4.95, 2.604, 11.685], [3.104, 1.124, 12.637], [6.84, 0.969, 10.283], [10.142, 4.735, 8.053], [2.964, 9.984, 8.351], [8.954, 10.204, 10.928], [4.429, 9.569, 10.355], [7.281, 2.572, 12.401], [0.076, 7.246, 5.259], [5.113, 1.198, 14.498], [6.92, 10.474, 6.271], [4.726, 7.398, 11.695], [5.449, 0.636, 6.605], [6.545, 5.991, 6.544], [4.505, 5.824, 11.639], [3.738, 6.014, 6.267], [5.057, 3.62, 8.019], [6.619, 3.667, 9.977], [7.717, 6.801, 5.788], [5.443, 2.107, 5.926], [2.614, 6.814, 5.435], [1.752, 9.341, 5.901], [2.202, 7.016, 10.149], [5.653, 4.68, 9.082], [9.348, 0.839, 7.244], [1.266, 7.563, 7.627], [6.816, 8.76, 10.641], [9.539, 5.99, 7.232], [3.376, 6.123, 7.852], [3.473, 6.178, 15.007], [9.489, 5.18, 10.84], [9.103, 8.836, 6.374], [5.392, 8.826, 11.398], [0.28, 1.952, 9.418], [10.342, 3.314, 7.272], [0.32, 1.471, 12.027], [7.228, 5.759, 13.014], [9.23, 7.217, 6.188], [3.443, 2.03, 11.357], [8.022, 8.054, 14.738], [4.616, 5.312, 10.116], [9.134, 4.67, 9.337], [0.654, 2.627, 10.892], [4.172, 0.146, 9.23], [1.032, 7.563, 11.171], [8.23, 5.374, 11.826], [0.897, 9.106, 10.822], [1.175, 7.495, 12.833], [0.685, 8.479, 14.081], [7.96, 9.428, 8.468], [2.208, 3.042, 11.056], [5.492, 9.624, 12.751], [6.523, 4.466, 5.976], [3.907, 4.44, 5.839], [3.986, 0.092, 6.085], [7.665, 10.005, 10.033], [1.427, 7.761, 6.01], [8.323, 10.082, 7.042], [1.737, 2.874, 13.836], [0.458, 5.985, 17.625], [5.176, 6.732, 6.077], [1.083, 5.178, 8.663], [6.45, 5.825, 8.195], [5.37, 0.556, 8.224], [7.509, 1.155, 19.578], [1.803, 8.046, 19.391], [7.56, 4.203, 21.919], [8.951, 4.192, 16.286], [2.309, 4.752, 13.939], [9.3, 5.538, 20.132], [7.561, 7.984, 23.298], [0.566, 6.738, 21.716], [4.061, 4.209, 21.928], [5.811, 5.32, 22.202], [4.059, 7.987, 23.304], [9.295, 0.222, 20.053], [5.811, 0.076, 22.21], [0.561, 4.208, 21.928], [9.31, 1.438, 23.691], [4.735, 8.907, 15.606], [2.31, 1.443, 23.698], [4.06, 2.739, 23.322], [5.811, 1.44, 23.688], [0.512, 6.498, 19.595], [7.823, 6.946, 19.577], [7.388, 2.215, 15.332], [2.311, 9.136, 23.735], [2.31, 3.888, 23.741], [3.713, 6.913, 17.394], [2.202, 3.998, 16.283], [9.307, 3.884, 23.74], [0.563, 9.462, 21.918], [4.053, 1.49, 21.735], [7.408, 7.324, 13.398], [2.309, 6.693, 23.682], [0.549, 5.36, 14.752], [7.559, 1.486, 21.733], [10.252, 6.606, 10.84], [5.992, 4.433, 16.599], [5.855, 5.699, 20.04], [9.634, 8.198, 14.553], [8.742, 2.041, 16.651], [7.635, 0.353, 17.624], [4.049, 6.738, 21.718], [6.2, 9.402, 17.222], [0.562, 7.986, 23.303], [5.813, 9.131, 23.73], [2.311, 0.081, 22.216], [7.561, 9.458, 21.912], [2.303, 0.965, 15.276], [0.743, 0.051, 17.745], [4.059, 9.463, 21.918], [4.003, 4.898, 16.477], [0.56, 2.738, 23.323], [3.882, 6.444, 19.418], [9.312, 6.688, 23.67], [0.586, 9.678, 19.543], [9.311, 5.319, 22.202], [2.31, 5.326, 22.207], [6.269, 4.157, 18.669], [5.899, 0.057, 20.145], [5.814, 3.885, 23.741], [7.312, 4.863, 14.386], [9.607, 8.047, 19.408], [5.809, 6.691, 23.669], [0.562, 1.49, 21.735], [7.56, 2.736, 23.319], [2.288, 5.5, 20.048], [0.198, 2.844, 17.484], [9.309, 9.129, 23.728], [4.156, 3.578, 14.57], [6.22, 2.988, 14.018], [9.312, 0.075, 22.211], [6.485, 8.133, 18.655], [7.559, 6.732, 21.714], [4.135, 0.966, 19.454], [5.749, 5.23, 12.549], [5.61, 2.428, 19.421], [7.684, 7.101, 15.991], [0.52, 10.012, 13.429], [1.514, 1.528, 16.949], [4.228, 4.675, 18.472], [0.313, 4.63, 16.449], [2.934, 1.915, 18.025], [5.551, 9.969, 14.385], [7.559, 5.357, 16.228], [10.474, 10.267, 11.662], [3.128, 5.333, 12.277], [7.634, 5.62, 18.094], [3.446, 1.865, 14.23], [7.948, 2.817, 18.479], [1.781, 8.395, 15.252], [2.323, 0.133, 20.093], [0.829, 1.298, 13.922], [4.674, 10.344, 17.909], [10.264, 1.503, 15.372], [7.183, 9.45, 15.083], [3.34, 7.804, 15.806]]}, "structure_after_r2SCAN": {"cell_angstrom": [10.5, 10.5, 29.0], "elements": "O O Si Si Si Si O Si O O O Si O O O O O O O O Si Si Si Si O O O O O O O Si O O O O O O Si O Si O O O Si Si Si Si O O Si Si Si O O O Si O O O O O O Si Si Si O O O O O O Hf O O O Hf O Hf O O Hf Hf O Hf O O O O Hf O Hf Hf O O O O O O O O O O O O O O O O Hf O O Hf Hf O Hf O O O O Hf Hf Hf O Hf Hf Hf Hf O O O O O O Hf O O O O Hf Hf O O Hf O O O O Nb O Nb O Al Al Al O O Al O O O Al O O O Al", "tags": "0100001111100111010100100100001000100110110110111110111110110001001100001121112222212221222111221122212121111112122221121212122112112221121121211111111111111111111111", "positions_angstrom": [[1.488, 1.186, 7.058], [3.614, 1.491, 9.831], [5.208, 3.607, 6.402], [2.001, 6.512, 8.623], [0.108, 1.765, 7.753], [2.524, 10.424, 6.832], [10.4, 3.918, 11.393], [6.508, 2.398, 10.969], [4.977, 2.596, 11.659], [3.164, 1.074, 12.584], [6.851, 0.956, 10.266], [10.142, 4.735, 8.053], [2.964, 9.984, 8.351], [8.931, 10.168, 10.968], [4.407, 9.601, 10.386], [7.328, 2.56, 12.36], [0.076, 7.246, 5.259], [5.218, 1.153, 14.462], [6.92, 10.474, 6.271], [4.696, 7.434, 11.712], [5.449, 0.636, 6.605], [6.545, 5.991, 6.544], [4.529, 5.854, 11.629], [3.738, 6.014, 6.267], [5.057, 3.62, 8.019], [6.627, 3.662, 9.959], [7.717, 6.801, 5.788], [5.443, 2.107, 5.926], [2.614, 6.814, 5.435], [1.752, 9.341, 5.901], [2.229, 7.015, 10.138], [5.653, 4.68, 9.082], [9.348, 0.839, 7.244], [1.266, 7.563, 7.627], [6.79, 8.729, 10.576], [9.539, 5.99, 7.232], [3.376, 6.123, 7.852], [3.613, 6.13, 14.925], [9.519, 5.15, 10.82], [9.103, 8.836, 6.374], [5.398, 8.834, 11.382], [0.282, 1.93, 9.415], [10.342, 3.314, 7.272], [0.361, 1.436, 12.01], [7.28, 5.747, 12.965], [9.23, 7.217, 6.188], [3.473, 2.021, 11.325], [8.142, 8.013, 14.677], [4.643, 5.346, 10.11], [9.14, 4.647, 9.328], [0.675, 2.601, 10.88], [4.172, 0.146, 9.23], [1.05, 7.548, 11.144], [8.243, 5.336, 11.767], [0.868, 9.081, 10.776], [1.256, 7.472, 12.786], [0.802, 8.441, 14.043], [7.96, 9.428, 8.468], [2.224, 3.024, 11.046], [5.606, 9.638, 12.714], [6.523, 4.466, 5.976], [3.907, 4.44, 5.839], [3.986, 0.092, 6.085], [7.664, 9.986, 10.029], [1.427, 7.761, 6.01], [8.323, 10.082, 7.042], [1.864, 2.82, 13.798], [0.567, 5.936, 17.505], [5.176, 6.732, 6.077], [1.083, 5.178, 8.663], [6.45, 5.825, 8.195], [5.37, 0.556, 8.224], [7.703, 1.056, 19.48], [2.005, 7.942, 19.284], [7.767, 4.089, 21.802], [9.077, 4.094, 16.176], [2.413, 4.703, 13.902], [9.499, 5.427, 20.012], [7.768, 7.87, 23.181], [0.772, 6.624, 21.599], [4.268, 4.095, 21.811], [6.018, 5.206, 22.085], [4.266, 7.873, 23.186], [9.491, 0.113, 19.946], [6.018, -0.038, 22.093], [0.768, 4.094, 21.811], [9.517, 1.324, 23.573], [4.885, 8.827, 15.529], [2.516, 1.329, 23.581], [4.267, 2.625, 23.205], [6.018, 1.326, 23.571], [0.708, 6.396, 19.483], [8.022, 6.833, 19.474], [7.534, 2.099, 15.247], [2.518, 9.021, 23.618], [2.517, 3.774, 23.624], [3.886, 6.845, 17.306], [2.34, 3.974, 16.206], [9.514, 3.77, 23.623], [0.77, 9.348, 21.801], [4.26, 1.376, 21.618], [7.513, 7.308, 13.337], [2.516, 6.579, 23.564], [0.646, 5.287, 14.673], [7.766, 1.372, 21.616], [10.283, 6.572, 10.834], [6.148, 4.322, 16.481], [6.065, 5.585, 19.94], [9.754, 8.149, 14.52], [8.884, 1.94, 16.565], [7.826, 0.242, 17.536], [4.256, 6.624, 21.6], [6.389, 9.292, 17.137], [0.769, 7.871, 23.186], [6.02, 9.017, 23.613], [2.518, -0.033, 22.098], [7.768, 9.344, 21.794], [2.44, 0.887, 15.205], [0.909, -0.043, 17.65], [4.266, 9.348, 21.801], [4.155, 4.84, 16.391], [0.767, 2.624, 23.205], [4.077, 6.353, 19.323], [9.519, 6.574, 23.553], [0.783, 9.568, 19.441], [9.518, 5.205, 22.085], [2.517, 5.211, 22.09], [6.439, 4.056, 18.556], [6.1, -0.041, 20.03], [6.021, 3.771, 23.624], [7.413, 4.832, 14.315], [9.799, 7.943, 19.32], [6.016, 6.577, 23.551], [0.769, 1.376, 21.618], [7.767, 2.622, 23.201], [2.482, 5.401, 19.937], [0.352, 2.777, 17.415], [9.516, 9.015, 23.611], [4.278, 3.526, 14.516], [6.334, 2.941, 14.015], [9.519, -0.039, 22.094], [6.668, 8.023, 18.568], [7.766, 6.618, 21.597], [4.324, 0.883, 19.34], [5.781, 5.283, 12.527], [5.791, 2.336, 19.326], [7.793, 7.049, 15.921], [0.616, 9.968, 13.39], [1.661, 1.454, 16.878], [4.411, 4.603, 18.368], [0.431, 4.547, 16.37], [3.102, 1.836, 17.93], [5.678, 9.936, 14.351], [7.702, 5.289, 16.138], [10.476, 10.236, 11.652], [3.155, 5.318, 12.227], [7.801, 5.52, 17.981], [3.562, 1.821, 14.17], [8.114, 2.719, 18.378], [1.916, 8.337, 15.194], [2.525, 0.023, 19.982], [0.977, 1.238, 13.86], [4.873, 10.263, 17.805], [10.424, 1.454, 15.307], [7.322, 9.414, 15.023], [3.487, 7.739, 15.728]]}, "run_times": ["melt and quench of 2 cells with the learned potential PET-MAD, 64 runs (166 atoms): 2,433 to 7,485 s each on 4 vCPUs (AMD EPYC, Intel Xeon).", "r²SCAN relaxation, 128 runs (166 atoms): 93 to 1,123 s each on 16 vCPUs (AMD EPYC, Intel Xeon).", "HSE06 single point, 4 runs (166 atoms): 483 to 681 s each on 16 vCPUs (AMD EPYC)."]}